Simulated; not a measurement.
{"property": "capture of carriers at a defect's level", "host": "α-Al₂O₃", "formula": "Al2O3", "space_group": "R-3c", "defect": "Ca on a site of Al next to a vacancy of Al", "symbol": "Ca_Al–v_Al", "level": "(+1/0)", "series": ["Capture at the levels of Ca_Al–v_Al in α-Al₂O₃", "Capture at the (+1/0) level of Ca_Al in α-Al₂O₃, alone and with a neighbouring defect", "Capture at the (+1/0) level of v_Al in α-Al₂O₃, alone and with a neighbouring defect"], "method": "Every value is calculated by DFT, and not measured, in our plane-wave PAW DFT code. Each is under its method's name: the screened hybrid HSE06; DD-r²SCAN, which is r²SCAN with a share of 1/ε∞ = 0.322 of unscreened exact exchange; the middle-range hybrid HISS; or plain r²SCAN, whose gap is too narrow. The cell has 190 sites, on r²SCAN's lattice, with one mean-value k-point and smooth cutoffs centred on 510 eV (HSE06 and HISS) and 540 eV (DD-r²SCAN and r²SCAN). Each charge's start came from a search of many sites, shapes and spins in r²SCAN and HSE06, on an earlier build. HSE06 relaxed those starts. To find two states that a downhill path joins, one charge's structure is then given the other charge and relaxed. Each method relaxed both states at those spins, and followed each along the line through the minima, with closed shells kept unpolarised. Lower electronic states were searched for at both minima's structures, and not at the other points. The points take a looser SCF tolerance than the default, which moved a test's energy by under 0.2 meV. Where the carrier leaves its orbital on the defect, the difference of the two curves is extended as a straight line. Levels have Kumagai and Oba's correction (Phys. Rev. B 89, 195205), and count from that method's own band edges. The ions beyond the cell are added, as a second vibration that a point charge displaces, to the relaxation energies, Huang–Rhys factors, light, barriers and cross-sections. Cross-sections follow Alkauskas, Yan and Van de Walle (Phys. Rev. B 90, 075202), on each method's anharmonic curves. All take HSE06's electron–phonon coupling with the bands within 26 meV of the edge, uncorrected for the cell's charge, and a point charge's Sommerfeld factor at HSE06's harmonic mean mass. That analysis is by our own code. There is no spin–orbit coupling, dispersion term, vibrational entropy or narrowing of the gap by vibrations.", "lab_check": {"result": "This kind missed most of the marks that were set before it was compared with measurements. Only its levels passed. The figures are HSE06's, mostly for Si, Ge and GaN, and no gate oxide or silicon nitride was checked.", "levels": "Passed in HSE06 and DD-r²SCAN, and missed in the other two. 55 of 57 were found, and missed by 0.13 eV on average (10% of the gap), and by up to 0.67. DD-r²SCAN's missed by 0.13, HISS's by 0.18 and r²SCAN's by 0.28. Differences within a host missed by 0.14 eV, which is 90% of their mean size, though those over 0.2 eV had the right sign in 93% of pairs. The only three in oxides (Ga₂O₃ and ZnO) were all about 0.4 eV too shallow (34 to 71% of their depth). HSE06's gaps of GaN and AlN are 8% too narrow, and the other hybrids' 5 to 16% too wide. Oxides' gaps may be further off.", "relaxation_energies": "Missed. 20 were too large by 0.17 eV on average (53% of the measured mean), as an offset and not a factor, and the other hybrids' were larger still. In GaN about 0.07 eV of that comes from how the measured ones are defined. Changes within a host were good to 28%, and those over 0.1 eV had the right sign in 96% of pairs. Ten phonon energies were 37% too low, largely as they leave out the ions beyond the cell.", "light": "Missed. All 16 energies were too low, by 0.45 eV on average (17%; DD-r²SCAN's missed by 12% and HISS's by 11%) and by up to 1.3 in ZnO, though changes over 0.2 eV within a host all had the right sign. Ten widths in GaN were within 11% on average, but their order was unreliable.", "cross_sections": "Missed badly. 30 of 44 got a value. The 16 that release under three times their relaxation energy were off by a median factor of 10, and by up to 10⁵. The other 14 were off by a median factor of about 6,000, and by up to 10¹⁰ or more, nearly all too low, as were all 7 at attractive centres.", "barriers": "Missed. The cross-sections' own had a value for only 11, which missed by 0.02 eV on average, or as much as their size. Of the 16 classical barriers on the curves, 8 were under 0.1 eV, and the rest were 0.12 to 2.3 eV. So a high barrier or a small cross-section here doesn't show that the real capture is slow."}, "known_error": "A random sample, of 69 levels of 25 defects, was repeated in HSE06 in a cell about twice as large, at one k-point. In gaps over 2 eV the levels moved by 0.3% of the gap on average, the relaxation energies by 1.5% of their mean and the barriers by 5% of theirs. In narrower gaps those were 1.3%, 7% and 27%, the last mostly in a few cases. Cross-sections typically moved under twofold, but at worst by over 10⁵ (in Ge). By the later, fuller set of those repeats, about one in nine distances between the minima, and one in seven Huang–Rhys factors, moved by 10% or more. Searching 26 crossings in all coordinates changed their barriers by about 20% of their mean, and lowered 5 by over 0.1 eV. In a small cell, VASP's HSE06 repeated 172 sums of the two relaxation energies to 0.3% of their mean in the wider gaps, and to 0.5% in the narrower. In one more it ended in another electronic state, and was 55% higher. A barrier that rests on an extended curve is rough. Searching 61 defects again, with three times the random moves, found a lower state at 7 of their 183 stable charges (4%).", "definitions": "Q is the mass-weighted distance along the straight line from the higher charge's minimum (x = 0) to the lower's (x = 1). A charge's relaxation energy is its energy at the other's structure above its own minimum. Its phonon energy is from the cell's curvature along Q about that minimum, and its Huang–Rhys factor counts the phonons in its relaxation. A barrier on the curves is the least classical energy at which the two states meet, with the carrier at its band's edge. Tunnelling or a crossing off the line can make a real activation energy far lower, and a repulsive centre's field adds to it. Marcus's is (released − λ)²/4λ, for the mean relaxation energy λ, where the two are within twofold. A capture is inverted if it releases more than the final charge's relaxation energy. Light's energies are vertical ones, between the level and that band's edge. They're given where they lie in the gap and both charges keep the carrier on the defect, and don't show that it glows. A width is at half height, for a Gaussian. It takes one vibration along the line for all those in the cell, and so is narrower than they would give wherever soft and stiff ones both take part. A cross-section is for direct capture by many phonons alone, into one final structure, and is the coefficient over √(3kT/m), with the density-of-states mass. It leaves out capture through excited or hydrogen-like states, other vibrations, Auger capture and light, so a real one can be far larger. The carrier is taken to be in its band, though many oxides trap holes by themselves. A host's atom between the sites, with an empty site beside it, has sometimes just swung aside by about 1 Å, with its bonds whole. A small v is a vacancy.", "notes_with_values_in_HSE06_unless_they_name_another_method": ["Some of these results are doubtful; see the notes after them."], "band_gap_eV": {"HSE06": 8.11, "DD-r²SCAN": 10.15, "HISS": 9.45, "r²SCAN": 7.15}, "level_above_valence_band_eV": {"HSE06": 1.29, "DD-r²SCAN": 2.35, "HISS": 1.8, "r²SCAN": 0.57}, "distance_between_the_minima_u½Å": {"HSE06": 1.67, "DD-r²SCAN": 1.63, "HISS": 1.66, "r²SCAN": 1.33}, "longest_move_of_an_atom_Å": {"HSE06": 0.16, "DD-r²SCAN": 0.16, "HISS": 0.16, "r²SCAN": 0.12}, "part_of_each_relaxation_energy_from_ions_beyond_the_cell_eV": 0.39, "states": [{"charge": 1, "net_spin_μB": 3, "structure_in_HSE06": "One O lies 0.91 Å from a 6-fold site of Al, with 1 O at 1.40 Å and 1 Ca at 2.28 Å. One Ca lies 0.39 Å from a 6-fold site of Al, with 7 O at 2.10 to 2.85 Å. A 4-fold site of O is empty, 1.33 Å from the O and 1.51 Å from the Ca. Those two atoms are 2.28 Å apart.", "relaxation_is_a_rough_one_from_an_extended_curve_in": "r²SCAN", "relaxation_energy_eV": {"HSE06": 1.21, "DD-r²SCAN": 1.48, "HISS": 1.48, "r²SCAN": 0.84}, "phonon_energy_meV": {"HSE06": 52, "DD-r²SCAN": 59, "HISS": 58, "r²SCAN": 54}, "Huang_Rhys_factor": {"HSE06": 19.0, "DD-r²SCAN": 22.0, "HISS": 22.0, "r²SCAN": 12.0}}, {"charge": 0, "net_spin_μB": 2, "structure_in_HSE06": "One O lies 0.98 Å from a 6-fold site of Al, with 1 O at 1.41 Å, 1 Al at 2.15 Å and 1 Ca at 2.28 Å. One Ca lies 0.40 Å from a 6-fold site of Al, with 8 O at 2.10 to 2.89 Å. A 4-fold site of O is empty, 1.28 Å from the O and 1.50 Å from the Ca. Those two atoms are 2.28 Å apart.", "relaxation_energy_eV": {"HSE06": 1.17, "DD-r²SCAN": 1.49, "HISS": 1.49, "r²SCAN": 0.84}, "phonon_energy_meV": {"HSE06": 56, "DD-r²SCAN": 62, "HISS": 61, "r²SCAN": 60}, "Huang_Rhys_factor": {"HSE06": 18.0, "DD-r²SCAN": 21.0, "HISS": 21.0, "r²SCAN": 11.0}}], "electron_capture": {"reaction": "Ca_Al–v_Al(+1) + e⁻ → Ca_Al–v_Al(0)", "centre": "attractive", "energy_released_eV": {"HSE06": 6.83, "DD-r²SCAN": 7.8, "HISS": 7.64, "r²SCAN": 6.58}, "barrier_rests_on_an_extended_curve_in": "HSE06, DD-r²SCAN, HISS and r²SCAN", "barrier_on_the_curves_eV": {"HSE06": "over 2.5", "DD-r²SCAN": "over 2.5", "HISS": "over 2.5", "r²SCAN": "over 2.5"}, "Marcus's_barrier_eV": {"HSE06": "over 2.5", "DD-r²SCAN": "over 2.5", "HISS": "over 2.5", "r²SCAN": "over 2.5"}, "emitted_light_eV": {"HSE06": 5.66, "DD-r²SCAN": 6.31, "HISS": 6.16, "r²SCAN": 5.74}, "its_width_at_0_K_eV": {"HSE06": 0.58, "DD-r²SCAN": 0.71, "HISS": 0.7, "r²SCAN": 0.55}, "absorbed_light_that_frees_the_carrier_eV": {"HSE06": 8.04, "DD-r²SCAN": 9.28, "HISS": 9.12}, "doubts_on_the_cross_section": "In HSE06 the capture releases over three times its relaxation energy, where one vibration gives far too little, and other routes usually take over. An attractive centre often captures much faster through its hydrogen-like states.", "direct_multiphonon_cross_section_at_300_K_cm²": {"HSE06": "under 1e-24", "DD-r²SCAN": "under 1e-24", "HISS": "under 1e-24", "r²SCAN": "under 1e-24"}, "in_HSE06": {"coupling_eV_per_u½Å": 0.021, "coupling_taken_at": "Ca_Al–v_Al(0)", "Sommerfeld_factor_at_300_K": 10.0}}, "hole_capture": {"reaction": "Ca_Al–v_Al(0) + h⁺ → Ca_Al–v_Al(+1)", "centre": "neutral", "energy_released_eV": {"HSE06": 1.29, "DD-r²SCAN": 2.35, "HISS": 1.8, "r²SCAN": 0.57}, "barrier_rests_on_an_extended_curve_in": "HSE06, DD-r²SCAN, HISS and r²SCAN", "barrier_on_the_curves_eV": {"HSE06": 0.0, "HISS": 0.02, "r²SCAN": 0.03}, "Marcus's_barrier_eV": {"HSE06": 0.0, "DD-r²SCAN": 0.13, "HISS": 0.02, "r²SCAN": 0.02}, "emitted_light_eV": {"HSE06": 0.08, "DD-r²SCAN": 0.87, "HISS": 0.32}, "absorbed_light_that_frees_the_carrier_eV": {"HSE06": 2.45, "DD-r²SCAN": 3.84, "HISS": 3.29, "r²SCAN": 1.41}, "direct_multiphonon_cross_section_at_300_K_cm²": {"HSE06": 5.9e-16, "DD-r²SCAN": 3.1e-17, "HISS": 3.5e-16, "r²SCAN": 2.5e-16}, "its_range_among_the_hybrids_in_decades": 1.3, "in_HSE06": {"coupling_eV_per_u½Å": 0.0089, "coupling_taken_at": "Ca_Al–v_Al(+1)", "Sommerfeld_factor_at_300_K": 1.0, "coefficient_at_300_K_cm³_per_s": 4.7e-09, "cross_section_cm²": {"150 K": 8.5e-16, "450 K": 4.5e-16}, "its_activation_energy_near_300_K_eV": -0.02}}, "agreement_between_methods": {"the_level_lies": {"in the gap's lower half": "HSE06, DD-r²SCAN, HISS and r²SCAN"}, "the_lower_barrier_on_the_curves_is": {"the hole's": "HSE06, DD-r²SCAN, HISS and r²SCAN"}, "the_electron's_capture_is": {"inverted": "HSE06, DD-r²SCAN, HISS and r²SCAN"}, "the_hole's_capture_is": {"inverted": "HSE06, DD-r²SCAN and HISS", "not inverted": "r²SCAN"}, "range_of_λ_among_the_hybrids_as_percent_of_its_mean": 21}, "atoms_in_HSE06": {"orbital_that_takes_the_carrier": "By Löwdin's projections at x = 0.5 and one k-point, which can make like atoms differ, it has 57% on O9 (mostly p), 11% on O13 (mostly p), 7% on O1 (mostly p) and 6% on O4 (mostly p), and 3% on the half of the atoms that is furthest from the defect.", "bonds_and_near_distances_that_change_most_Å_from_+1_to_0": ["O1–Al1 2.325 → 2.155", "Al5–O14 1.894 → 2.010", "O9–Al3 1.933 → 1.830", "O9–Al4 1.953 → 1.853", "O9–Al5 1.857 → 1.762", "Al3–O12 1.826 → 1.916"], "columns": "atom | place at x = 0, in Å from the defect's middle | move to x = 1, in Å | moments at x = 0 and 1, in μB | Bader charges likewise", "nearest_atoms": ["O1 | -0.74 0.18 0.84 | 0.09 0.12 0.04 | 0.48 0.45 | -0.41 -0.43", "Ca1 | 0.68 -0.73 -0.69 | -0.06 0.00 -0.01 | 0.02 0.02 | 1.55 1.56", "O2 | -0.78 -0.76 1.88 | 0.05 0.06 -0.02 | 0.05 0.05 | -0.89 -0.88", "O3 | 2.67 -1.08 -0.11 | -0.03 0.01 0.01 | 0.00 0.00 | -1.68 -1.68", "Al1 | 0.80 1.87 1.28 | -0.01 -0.02 0.02 | 0.00 0.00 | 2.58 2.58", "O4 | -0.77 1.79 2.20 | 0.01 0.04 0.05 | 0.43 0.39 | -1.33 -1.36", "O5 | -0.29 -2.52 -0.13 | 0.02 -0.03 -0.02 | 0.00 0.00 | -1.67 -1.67", "Al2 | 0.86 1.96 -1.66 | 0.00 -0.01 0.01 | 0.00 0.00 | 2.57 2.56", "O6 | -0.77 -0.96 -2.39 | 0.01 -0.02 -0.04 | 0.01 0.00 | -1.69 -1.69", "O7 | 1.49 0.45 -2.43 | 0.00 0.00 0.01 | 0.00 0.00 | -1.69 -1.69", "O8 | 2.10 1.69 -0.18 | 0.00 0.01 0.01 | 0.00 0.00 | -1.72 -1.72", "O9 | -2.44 -1.28 -0.20 | 0.08 0.05 -0.05 | 0.71 0.02 | -1.06 -1.68", "O10 | -3.09 0.44 2.15 | 0.01 0.01 0.01 | 0.01 0.01 | -1.69 -1.69", "Al3 | -1.64 -2.44 1.13 | -0.05 0.06 -0.11 | 0.01 0.00 | 2.59 2.58", "O11 | -2.64 1.98 -0.16 | 0.00 0.00 0.00 | 0.72 0.72 | -1.06 -1.05", "Al4 | -1.58 -2.36 -1.58 | -0.05 0.02 0.04 | 0.01 0.00 | 2.59 2.58", "Al5 | -4.05 -0.94 -1.05 | 0.12 -0.02 0.07 | 0.01 0.00 | 2.59 2.59", "O12 | -0.69 -3.70 2.05 | -0.01 0.03 -0.01 | 0.00 0.00 | -1.72 -1.72", "O13 | -2.43 -3.61 -0.18 | 0.01 -0.10 0.00 | 0.12 0.00 | -1.63 -1.72", "O14 | -5.45 -0.95 -2.33 | 0.02 0.01 0.01 | 0.00 0.00 | -1.73 -1.72"]}, "curves_in_HSE06": {"columns": "x | Q in u½Å | the cell's energy in eV above its own minimum, of Ca_Al–v_Al(+1) | of Ca_Al–v_Al(0). Brackets mark a point that the curve leaves out, as one charge's electrons are changing their state there or before it, and a dash one that wasn't obtained.", "points": ["-1.66 | -2.77 | 2.597 | –", "-1.22 | -2.04 | 1.400 | –", "-0.80 | -1.34 | 0.603 | (1.831)", "-0.40 | -0.66 | 0.145 | 1.228", "0.00 | 0.00 | 0.000 | 0.771", "0.25 | 0.42 | 0.056 | 0.492", "0.50 | 0.83 | 0.221 | 0.238", "0.75 | 1.25 | 0.482 | 0.063", "1.00 | 1.67 | 0.817 | 0.000", "1.38 | 2.30 | (1.358) | 0.153", "1.74 | 2.91 | – | 0.610", "2.12 | 3.53 | – | 1.409", "2.50 | 4.18 | – | 2.611"]}, "host_crystal": {"primitive_cell_Å": ["-4.7596 0.0000 0.0000", "2.3798 -4.1219 0.0000", "-2.3798 1.3740 4.3321"], "supercell_matrix": [[-2, -3, -1], [0, 2, -1], [3, 0, -1]], "nearest_image_Å": 12.7, "means_over_directions_in_r²SCAN": {"optical_permittivity": 3.1, "static_permittivity": 10.1, "mean_longitudinal_optical_phonon_meV": 108}, "masses_of_one_band_and_valley_in_HSE06": {"electron": {"density_of_states": 0.38, "harmonic_mean": 0.38}, "hole": {"density_of_states": 2.1, "harmonic_mean": 0.9}}}, "notes_on_the_results": {"notes_with_values_in_HSE06_unless_they_name_another_method": ["The search for starts, in HSE06 or r²SCAN, met a state a little under its own lowest Ca_Al–v_Al(+1), at this charge or another, in which the host had rearranged further or another defect had formed. That state wasn't taken as a start.", "This Ca_Al–v_Al(0) lies 0.04 eV above the lowest that was found at that charge. The level between the two charges' lowest states is at 1.25 eV from the valence band's edge.", "The search for starts, in HSE06 or r²SCAN, met a state well under its own lowest Ca_Al–v_Al(0), at this charge or another, in which the host had rearranged further or another defect had formed. That state wasn't taken as a start.", "In HSE06 the carrier moves to other atoms on the way to the conduction band, and the curves follow it. Its first orbital might give a lower barrier."]}, "run_times": ["HSE06 relaxation and search for lower electronic states in our DFT code, 3 runs (189 atoms): 28 to 49 s each on one H100.", "HSE06 in our DFT code: both charges' relaxations, the points of both curves, and the searches for lower electronic states (189 atoms): 211 s on one H100.", "HSE06 relaxation of the perfect supercell, and band edges in the primitive cell, in our DFT code (190 atoms): 22 s on one H200.", "HSE06 electron–phonon couplings with the band edges in our DFT code (189 atoms): 158 s on one H100.", "DD-r²SCAN in our DFT code: both charges' relaxations, the points of both curves, and the searches for lower electronic states (189 atoms): 247 s on one H100.", "DD-r²SCAN relaxation of the perfect supercell, and band edges in the primitive cell, in our DFT code (190 atoms): 14 s on one H200.", "HISS in our DFT code: both charges' relaxations, the points of both curves, and the searches for lower electronic states (189 atoms): 338 s on one H100.", "HISS relaxation of the perfect supercell, and band edges in the primitive cell, in our DFT code (190 atoms): 28 s on one H200.", "r²SCAN in our DFT code: both charges' relaxations, the points of both curves, and the searches for lower electronic states (189 atoms): 1,195 s on 32 vCPUs (AMD EPYC 9755).", "r²SCAN relaxation of the perfect supercell, and band edges in the primitive cell, in our DFT code (190 atoms): 12 s on 32 vCPUs (AMD EPYC)."]}